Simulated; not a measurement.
{"formula": "ZnP4", "space_group": "P4_12_12", "property": "point defect", "of": {"defect": "interstitial H"}, "method": {"name": "HSE06 supercell at one k-point, with the atoms held where r²SCAN left them after a search in PBEsol, and corrected for its size", "program": "VASP 6.6.1, with our DFT code for the band gap and the permittivities, and pydefect 0.10.1 for the correction"}, "notes": ["Charges from +1 to −1 were calculated, in a supercell of 80 atoms whose images lie 10.0 Å apart. There, at one mean-value k-point, away from Γ, VASP relaxed 13 defect structures with PBEsol, and then, with r²SCAN, the best at each charge that the defect held. A relaxation stops, often at its first step in the second functional, once it is predicted to gain under 4 meV more in the first or 8 meV in the second, and that gain is counted. One that runs out of steps may have up to 50 meV left. The size correction (after Kumagai and Oba) uses a static permittivity of 18 to 76 by axis.", "Only its likeliest places were calculated, so a lower one may have been missed. Only the nearest neighbours are listed, so longer bonds may be left out.", "The remaining notes are on the crystal's structure and ground state.", "The gap in r²SCAN is typically 20 to 30% too narrow, by our tests."], "structure": {"cell": {"a": 5.021, "c": 14.531}, "sites": [["Zn", "4a", 0.1969, 0.1969, 0], ["P", "8b", 0.0122, 0.8988, 0.1251], ["P", "8b", 0.0748, 0.6813, 0.799]], "relaxed_in": "r²SCAN", "starting_structure": "a calculated one from the Materials Project"}, "values": {"host_band_gap_eV": 1.55, "stable_charges": [1, -1], "transition_levels": [{"charges": "+1/-1", "above_valence_band_eV": 1.08, "below_conduction_band_eV": 0.48}]}, "ground_state": {"method": "r²SCAN", "program": "our DFT code", "energy_above_hull_meV_per_atom": 49, "magnetic_order": "none"}, "notes_on_the_results": {"notes": ["VASP then ran HSE06 on two of the defect's structures and on the perfect cell, with the atoms held. Those are the states that were stable in r²SCAN or might become so, and the hybrid hasn't tested any other charge. The valence-band top is the perfect cell's highest level, moved by r²SCAN's step from its k-point to the true top, and the gap of 1.6 eV is HSE06's by our DFT code.", "As the Fermi level rises through the gap, the defect's charge goes from +1 to −1. (+1/−1) lies 1.08 eV above the valence-band top and 0.48 eV below the conduction-band bottom. It takes more than one electron at once (negative U), and there the charge 0 lies 0.47 eV higher by a hydrogen-like estimate.", "Counting from the valence-band top, the study from r²SCAN's energies, in the same gap, has (+1/−1) at 1.10 eV.", "At a charge of +1, it has 1 P at 1.43 Å. At a charge of −1, it has 1 P at 1.42 Å."], "on_the_method": {"known_error": "This sort of defect wasn't checked systematically, but donors' levels deeper than 0.1 eV were 0.3 eV from measured ones on average, and anion vacancies' 0.5 eV."}}, "run_times": {"this_property": ["Our DFT code, r²SCAN single point (20 atoms, 32 k-points): 12 s on 4 vCPUs (AMD EPYC).", "Our DFT code, HSE06 single point with band energies (20 atoms, 50 k-points, bands at 4 k-points): 4.1 min on 16 vCPUs (AMD EPYC).", "Our DFT code, r²SCAN single point with band energies (20 atoms, 50 k-points, bands at 4 k-points): 13 s on 4 vCPUs (AMD EPYC).", "Our DFT code, r²SCAN DFPT Γ-point phonons, permittivity and Born charges with their ground state (20 atoms, 72 k-points, further k-points of its own for the field's response): 92 s on 16 vCPUs (AMD EPYC).", "Our DFT code, r²SCAN DFPT Γ-point phonons with their ground state (20 atoms, 256 k-points): 2.6 min on 16 vCPUs (AMD EPYC).", "pydefect, finite-size charge corrections, 15 runs: 2 to 4 s each on 4 vCPUs (AMD EPYC), summing to 46 s.", "Its runs, timed or not, include those on the perfect crystal, and the semilocal search for the defect's structures."]}}